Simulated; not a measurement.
{"property": "XPS core-level shifts at a defect", "host": "4H-SiC", "formula": "SiC", "space_group": "P6_3mc", "defect": "F on a site of C next to Sc on a site of Si", "symbol": "F_C–Sc_Si(0)", "charge": 0, "series": ["Core-level shifts of F in 4H-SiC", "Core-level shifts of Sc in 4H-SiC", "Core-level shifts of the host's atoms around a guest on a site of C next to Sc on a site of Si in 4H-SiC"], "method": "Every value is calculated by DFT, and not measured, in the plane-wave PAW program VASP 6.6.1. The cell has 160 sites, on a lattice from r²SCAN in our DFT code, with one mean-value k-point, a cutoff of 410 eV and the PAW files C, F, Sc_sv and Si_GW. The start is the lowest state of this charge in an earlier search of many sites, shapes and spins, in r²SCAN and HSE06. Its relaxation is in the meta-GGA r²SCAN, as a closed shell. That state's bonds, charges and core levels are used to choose at most three atoms, within 5.5 Å of the defect. On that structure, r²SCAN, the screened hybrid HSE06 and the GGA PBEsol give each one's binding energy as the difference of two total energies (ΔSCF), without and with a whole core hole. Its electron leaves the cell, the valence electrons relax, and the atoms and the other core electrons are held. The hole has no spin, and there is no spin–orbit coupling. Such an energy holds a constant of the PAW file, so only its shift is given, from a reference in the same supercell. Our own code aligns each cell with the perfect one by its far atoms' core levels, and takes out the potential of a charged defect's images, as Kumagai and Oba's point charges (Phys. Rev. B 89, 195205) in the crystal's calculated static permittivity. Bader charges are from critic2, with the smooth valence density summed in the whole density's basins, so they can differ from all-electron ones. The warm-ups start from neutral atoms' density, which in a charged cell draws a harmless warning from VASP's mixer (BRMIX).", "definitions": "A positive shift is to a higher binding energy. It's that between two peaks of one sample, with one Fermi level, in the limit of few defects. A defect that moves the Fermi level also moves all the peaks together, which isn't counted. A charged defect's own potential is counted, with no screening by free carriers or by a nearby defect of the other sign. The initial-state part is from the Kohn–Sham core level in the ground state, and the screening part is the rest, which is negative where the electrons screen the hole better than at the reference. The final state is the one that an SCF with a closed shell reached, and there are no satellites, widths or intensities. Few atoms lie beside a dilute defect, so a shift doesn't show that its peak could be seen. A small v is a vacancy.", "lab_check": "This method missed its lab check, whose mark was a mean miss of 25%. On 36 shifts of a host's atom with one or two known bonds changed, r²SCAN's mean miss was 0.63 eV, or 56% of the measured shifts' mean size (59% in HSE06 and 52% in PBEsol). Of the 34 that were measured at 0.3 eV or more, it gave 33 the right sign and 1 almost no shift, but it gave the smaller shift of Si–H in silicon the wrong sign. All are lines of O, C, Si, Ge or As, so no metal's line was checked, and none was measured at a lone defect in a bulk crystal. They are of the same bond at a surface, at an interface or in a film, where its strain, screening and charge differ. Our shift was too large in 13 of the 14 where our defect was charged (mostly O–H), and too small in 15 of the 22 where it was neutral. On 6 shifts between two forms of a guest, mostly in heavily doped or implanted samples, r²SCAN's mean miss was 2.55 eV (89%), with every sign right. Most of that miss is from two shifts in SiO₂ between forms of opposite charge, which it made about 2.5 times too large.", "known_error": "In our tests in r²SCAN, a cell about twice as large moved 35 shifts at 16 charged defects by a mean 0.02 eV (1.5% of their mean size) and at most 0.08, and 12 shifts at 6 neutral ones by a mean 0.04 eV (6%) and at most 0.15, at a deep defect in silicon. A cutoff of 600 eV with harder PAW files for the light elements moved 20 shifts by a mean 0.01 eV (0.7%). Like atoms' core levels in the perfect cells differ by up to 0.04 eV, and mostly by under 0.01, so a shift of under 0.1 eV means little. Searching 61 defects again, with three times the random moves, found a lower state at 7 of their 183 stable charges (4%).", "notes": ["In our tests on a few gas molecules, the frozen core of this PAW file for Si made Si 2p shifts about 10% larger than all-electron ΔSCF's in PySCF with bonds to F or Cl, and about 20% with bonds to O."], "lines": [{"line": "F 1s", "atom": "F1", "which": "the defect's own F", "neighbours_in_r²SCAN": "1 Si at 1.64 Å and 1 Sc at 2.01 Å", "Bader_charge_in_r²SCAN_e": -0.91, "against": "the line of F_C(+1) in the same crystal", "shift_eV": {"r²SCAN": -0.63, "HSE06": -0.59, "PBEsol": -0.58}, "agreement_between_methods": "The three methods agree on the sign. They span 0.05 eV, or 8% of their mean size.", "parts_in_r²SCAN_eV": {"initial_state": -0.88, "screening": 0.25}, "alignment_and_images_included_in_r²SCAN_eV": -0.34, "reference_sites_in_r²SCAN": [{"neighbours": "2 Si at 1.79 to 1.80 Å", "Bader_charge_e": -0.99}]}, {"line": "Sc 2p", "atom": "Sc2", "which": "the defect's own Sc", "neighbours_in_r²SCAN": "1 F at 2.01 Å and 3 C at 2.11 to 2.12 Å", "Bader_charge_in_r²SCAN_e": 1.74, "against": "the line of Sc_Si(-1) in the same crystal", "shift_eV": {"r²SCAN": 1.03, "HSE06": 1.05, "PBEsol": 0.98}, "agreement_between_methods": "The three methods agree on the sign. They span 0.07 eV, or 7% of their mean size.", "parts_in_r²SCAN_eV": {"initial_state": 1.14, "screening": -0.11}, "alignment_and_images_included_in_r²SCAN_eV": 0.33, "reference_sites_in_r²SCAN": [{"neighbours": "4 C at 2.11 to 2.14 Å", "Bader_charge_e": 1.7}]}, {"line": "Si 2p", "atom": "Si3", "which": "the Si whose bonds the defect changes most, or one of several such, which is on or near a site of its own, 1.6 Å from the nearest part of the defect", "neighbours_in_r²SCAN": "1 F at 1.64 Å and 3 C at 1.83 to 1.84 Å", "Bader_charge_in_r²SCAN_e": 2.86, "against": "the line of Si on the same kind of site in the perfect crystal", "shift_eV": {"r²SCAN": 0.96, "HSE06": 0.97, "PBEsol": 0.86}, "shift_from_the_mean_line_of_all_its_sites_eV": {"r²SCAN": 0.94, "HSE06": 0.95, "PBEsol": 0.84}, "agreement_between_methods": "The three methods agree on the sign. They span 0.11 eV, or 12% of their mean size.", "parts_in_r²SCAN_eV": {"initial_state": 0.79, "screening": 0.17}, "alignment_and_images_included_in_r²SCAN_eV": 0.0, "reference_sites_in_r²SCAN": [{"is_this_atom's": true, "share": 0.5, "neighbours": "4 C at 1.88 to 1.89 Å", "Bader_charge_e": 2.74, "shift_from_the_mean_eV": -0.02}, {"share": 0.5, "neighbours": "4 C at 1.89 to 1.90 Å", "Bader_charge_e": 2.73, "shift_from_the_mean_eV": 0.02}]}], "structure_in_r²SCAN": {"shape": "One F lies 0.82 Å from a 4-fold site of C, with 1 Si at 1.64 Å and 1 Sc at 2.01 Å. One Sc lies on a 4-fold site of Si, with 1 F at 2.01 Å and 3 C at 2.11 to 2.12 Å. Those two atoms are 2.01 Å apart. The site of C that holds F is of kind 2 of 2, which has 4 Si at 1.89 Å in the perfect crystal. The site of Si that holds Sc is of kind 2 of 2, which has 4 C at 1.89 to 1.90 Å in the perfect crystal.", "largest_force_eV_per_Å": 0.03, "triplet_above_the_closed_shell_at_this_structure_and_k_point_eV": 1.52, "nearest_and_most_shifted_atoms": {"columns": "atom, x, y and z (Å from the defect's middle), Bader charge (e), and initial-state shift (eV; C 1s, F 1s, Sc 2p and Si 2p) from its own site in the perfect crystal, or for one of the defect's own atoms from its reference", "rows": ["F1 0.614 -0.354 -0.712 -0.91 -0.88", "Sc2 -0.614 0.354 0.712 +1.74 +1.14", "Si3 0.735 -0.422 -2.341 +2.86 +0.79", "C4 -0.742 0.427 2.817 -2.63 -0.91", "C5 -0.771 2.354 0.023 -2.60 -0.79", "C6 -2.428 -0.508 0.020 -2.60 -0.79", "Si7 0.882 -2.217 0.886 +2.02 +0.15", "Si8 2.368 0.344 0.887 +2.02 +0.16", "C9 -0.828 -1.348 -2.551 -2.76 -0.02", "C10 0.754 1.396 -2.550 -2.76 -0.02", "C11 2.319 -1.335 -2.503 -2.75 +0.17", "Si12 0.754 3.115 0.719 +2.73 -0.12", "C13 2.257 2.123 0.104 -2.67 +0.48", "Si14 0.783 -0.452 3.339 +2.75 -0.15", "Si15 -2.329 -2.208 0.717 +2.72 -0.11", "C16 -0.714 -3.014 0.106 -2.66 +0.49", "C17 3.854 -0.471 0.098 -2.73 +0.25", "C18 0.767 -0.438 -4.957 -2.73 +0.34"]}, "references": {"F_C(+1)": "One F lies 0.86 Å from a 4-fold site of C, with 2 Si at 1.79 to 1.80 Å. The site of C that holds F is of kind 2 of 2, which has 4 Si at 1.89 Å in the perfect crystal.", "Sc_Si(-1)": "One Sc lies on a 4-fold site of Si, with 4 C at 2.11 to 2.14 Å. The site of Si that holds Sc is of kind 1 of 2, which has 4 C at 1.88 to 1.89 Å in the perfect crystal."}, "primitive_cell_Å": ["3.0779 0.0000 0.0000", "-1.5390 2.6655 0.0000", "0.0000 0.0000 10.0772"], "supercell_matrix": [[0, 4, 0], [2, -1, -1], [-5, -2, 0]], "nearest_image_Å": 12.3}, "run_times": ["r²SCAN relaxation in VASP, with core levels and a triplet's single point, 3 runs (160 atoms): 396 to 634 s each on 16 vCPUs (AMD EPYC).", "r²SCAN relaxation of the perfect cell in VASP, with core levels and Bader charges (160 atoms): 369 s on 16 vCPUs (AMD EPYC).", "r²SCAN single point in VASP, and its Bader charges in critic2, 4 runs (160 atoms): 177 to 228 s each on 16 vCPUs (AMD EPYC).", "r²SCAN single points without a core hole and with each, in VASP, from a semilocal warm-up, 5 runs (160 atoms): 379 to 1,034 s each on 16 vCPUs (AMD EPYC).", "HSE06 single point without a core hole, in VASP, from a semilocal warm-up, 4 runs (160 atoms): 336 to 651 s each on 16 vCPUs (AMD EPYC, Intel Xeon).", "HSE06 single point with a core hole, in VASP, from a semilocal warm-up, 9 runs (160 atoms): 397 to 755 s each on 16 vCPUs (AMD EPYC).", "PBEsol single points without a core hole and with each, in VASP, from a semilocal warm-up, 5 runs (160 atoms): 191 to 530 s each on 16 vCPUs (AMD EPYC).", "PBEsol single point without a core hole, in VASP, from a semilocal warm-up (160 atoms): 72 s on 16 vCPUs (AMD EPYC)."]}